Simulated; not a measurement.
{"formula": "Co2HfIn", "space_group": "Fm-3m", "property": "relaxed structure and formation energy", "method": {"name": "r²SCAN", "program": "dft", "known_error": "On magnetic metals in our tests, it missed measured formation enthalpies by 0.08 eV per atom and volumes by 2% on average. Its competing phases and elements may have used any of our builds. Put on one zero, their energies agreed within 0.13 meV per atom in nine of ten, but about one magnetic run in fifty ended in another state."}, "notes": ["A learned potential took the relaxation's first steps, and DFT finished it. No distortion of lower symmetry was looked for, except any that an order of spins or orbitals brings, so the crystal may be unstable against one.", "The values with spin–orbit coupling rest on a further run, with no atom moved and the spins started along c. All the others leave it out.", "The hull is built from a list of measured and predicted phases of these elements, in the same method. Most of those were relaxed by a learned potential and then loosely by DFT, which in a few left the potential's cell as it was.", "In our tests the cohesive energies of 22 transition metals missed by 0.4 eV per atom on average, and a compound carries its elements' errors in proportion.", "The states at the Fermi level are averaged over about 0.1 eV.", "Our list of phases has no other structure of this formula, so none was compared.", "The relaxed crystal is itself among the listed phases, one from the Materials Project.", "r²SCAN puts the magnetic metals Cr, Fe and Co too low in energy beside many of their compounds, so one that has been made can seem unstable, most of all where that element is among its competing phases. In our tests, the formation energies of CoSb, Co₂P, Zr₂Co, HfCo₂, FeGe, FeSi and Cr₃Si lay about 0.1 to 0.2 eV per atom above measured ones, but those of Pt's alloys with Cr or Fe (CrPt₃, FePt, FePt₃ and Fe₃Pt) lay about as far below.", "r²SCAN can give a metal moments that are too large, or that the real one lacks, and can choose the wrong order."], "caution": "Some of these results are doubtful; see the notes after them.", "structure": {"cell": {"a": 6.25}, "sites": [["Co", "8c", 0.25, 0.25, 0.25], ["Hf", "4a", 0, 0, 0], ["In", "4b", 0.5, 0.5, 0.5]], "relaxed_in": "r²SCAN", "before_relaxation": {"source": "a calculated one from the Materials Project", "space_group": "Fm-3m", "cell": {"a": 6.205}, "sites": [["Co", "8c", 0.25, 0.25, 0.25], ["Hf", "4a", 0, 0, 0], ["In", "4b", 0.5, 0.5, 0.5]]}}, "values": {"formation_energy_eV_per_atom": -0.302, "energy_above_hull_meV_per_atom": 0, "cohesive_energy_eV_per_atom": 4.86, "band_gap_eV": 0.0, "states_at_fermi_level_per_eV_per_atom": 0.27, "unenhanced_sommerfeld_coefficient_mJ_per_K2_per_mol_of_atoms": 0.63, "density_g_per_cm3": 11.19, "volume_Å3_per_atom": 15.26, "magnetic_order": "antiferromagnetic", "kind_of_order_is_decided_in_this_method": true, "net_moment_μB_per_formula_unit": 0.0, "formation_energy_with_spin_orbit_eV_per_atom": -0.305, "band_gap_with_spin_orbit_eV": 0.0, "states_at_fermi_level_with_spin_orbit_per_eV_per_atom": 0.27, "dimensions_of_bonding": 3, "is_polar": false, "nearest_neighbours_Å": {"Co–Hf": 2.71, "Co–In": 2.71}, "neighbours": {"Co": "4 In at 2.71 Å, 4 Hf at 2.71 Å and 6 Co at 3.12 Å", "Hf": "8 Co at 2.71 Å and 6 In at 3.12 Å", "In": "8 Co at 2.71 Å and 6 Hf at 3.12 Å"}, "lowest_mixture_of_other_formulas": [{"formula": "Hf6Co23", "space_group": "Fm-3m", "share_of_atoms": 0.51, "formation_energy_eV_per_atom": -0.211, "structure_is_from": "the Materials Project"}, {"formula": "Hf4Co2In5", "space_group": "P2/m", "share_of_atoms": 0.397, "formation_energy_eV_per_atom": -0.341, "structure_is_by_analogy": true}, {"formula": "CoIn3", "space_group": "P4_2/mnm", "share_of_atoms": 0.093, "formation_energy_eV_per_atom": -0.011, "structure_is_from": "the Materials Project"}], "energy_above_that_mixture_meV_per_atom": -58}, "notes_on_the_results": {"notes": ["The formation energy is relative to ferromagnetic fcc Co (lower in r²SCAN than its usual form), hcp Hf and tetragonal In.", "In its magnetic order, a distortion strains the crystal by up to 2.0%, which is averaged out in the structure that is given."]}, "run_times": {"relaxation_and_ground_state": ["The learned potential PET-OMat, first guess at the structure, which DFT may not use (4 atoms): 7 s on 4 vCPUs (Intel Xeon).", "r²SCAN single point, 11 runs: from 4 s (4 atoms, 9×9×9 k-mesh, light settings) to 37 s (8 atoms, 720 k-points, spin-polarised) on 4 vCPUs (AMD EPYC), summing to 2.6 min.", "r²SCAN relaxation (4 atoms, 9×9×9 k-mesh, spin-polarised, 2 steps): 7 s on 4 vCPUs (AMD EPYC).", "r²SCAN relaxation, 2 runs (spin-polarised): 8 s (4 atoms, 15×15×15 k-mesh, 2 steps) and 12 s (8 atoms, 288 k-points, 5 steps) on 16 vCPUs (AMD EPYC).", "r²SCAN single point with band energies (8 atoms, 720 k-points, bands at 186 k-points, spin-polarised): 20 s on 16 vCPUs (AMD EPYC).", "r²SCAN single point with density of states (8 atoms, 245 k-points, 1,960-point k-mesh for the density of states, spin-polarised): 15 s on 16 vCPUs (AMD EPYC).", "r²SCAN+SOC single point with density of states (8 atoms, 245 k-points, 1,960-point k-mesh for the density of states): 31 s on 16 vCPUs (AMD EPYC).", "Together these used 34 vCPU-minutes."]}}